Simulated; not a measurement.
{"formula": "IrSb3", "space_group": "Im-3", "property": "relaxed structure and ground state", "method": {"name": "r²SCAN+D4", "program": "dft", "in_general": "The crystal is relaxed with density functional theory in a plane-wave PAW code, using r²SCAN+D4, with spin. That is r²SCAN, a meta-GGA functional, with the D4 correction for dispersion forces. DFT starts from a learned potential's guess (PET-MAD or PET-OMat) where that lies near the starting structure, and from the starting structure too where the guess goes far. A few collinear magnetic orders are tried wherever a moment survives, and the relaxation keeps the starting symmetry unless such an order lowers it. All this is at 0 K, for perfectly ordered crystals, without zero-point energy, spin–orbit coupling or a Hubbard U. D4 adds an attraction between pairs of atoms, whose strength goes by their elements, their numbers of neighbours and their estimated charges, and a term for triples. For many elements the pairs' strength can change abruptly with the number of neighbours, which put steps of up to 40 meV per atom in the energies of their measured crystals as we scaled the cells. Such steps turned up with Be, Na, Mg, K, Ca, Cr, Mn, Fe, Co, Ni, Rb, Sr, Tc, Ru, Pd, In, Sn, Cs, Ba, Eu, Re, Os, Tl and Pb, though seldom with some of them. Smaller ones, of up to about 7 meV per atom, also turned up with some of the other elements, most often Mo and W."}, "values": {"volume_Å3_per_atom": 25.09, "density_g_per_cm3": 9.22, "formation_energy_eV_per_atom": -0.397, "band_gap_eV": 0.4, "least_direct_gap_eV": 0.4, "magnetic_order": "none"}, "structure": {"cell": {"a": 9.294}, "sites": [["Ir", "8c", 0.25, 0.25, 0.25], ["Sb", "24g", 0, 0.1533, 0.3398]], "relaxed_in": "r²SCAN+D4", "starting_structure": "a measured one from the Crystallography Open Database", "before_relaxation": {"space_group": "Im-3", "cell": {"a": 9.249}, "sites": [["Ir", "8c", 0.25, 0.25, 0.25], ["Sb", "24g", 0, 0.157, 0.343]]}}, "measured": ["Measured at an unlisted temperature: a = 9.249 Å (Kjekshus and Pedersen, Acta Crystallographica 14, 1065, 1961; COD 2310426). The relaxed volume is 1.5% larger. In the measured cell, the relaxed fractional coordinates put every atom within 0.05 Å of its measured place."], "notes_on_the_results": {"notes": ["Relaxed IrSb₃: space group Im-3, 16 atoms in the primitive cell, 25.09 Å³ per atom, 9.22 g/cm³", "Neighbours: Ir has 6 Sb at 2.63 Å [octahedron, angles 85 to 95°]. Sb has 2 Ir at 2.63 Å and 2 Sb at 2.85 and 2.98 Å.", "Formation energy: −0.397 eV per atom, from fcc Ir (space group Fm-3m) and rhombohedral Sb (space group R-3m).", "Magnetism: no moments survive from a start with parallel spins.", "Band gap (r²SCAN+D4): 0.40 eV, direct, at Γ."]}, "run_times": {"this_calculation": ["r²SCAN+D4 single point, 3 runs (16 atoms): from 8 s (3×3×3 k-mesh, spin-polarised) to 11 s (128 k-points) on 4 vCPUs (AMD EPYC), summing to 27 s.", "r²SCAN+D4 relaxation (16 atoms, 4×4×4 k-mesh, 4 steps): 5 s on 16 vCPUs (AMD EPYC).", "r²SCAN+D4 single point with band energies, 2 runs (16 atoms, 4×4×4 k-mesh): 7 s (bands at 2 k-points) and 14 s (bands at 23 k-points) on 4 vCPUs (AMD EPYC).", "Together these used 4.5 vCPU-minutes."]}}